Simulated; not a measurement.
{"formula": "InWO4Cl", "space_group": "C2/m", "property": "refractive index and optical absorption", "method": {"name": "r²SCAN by independent particles, moved to HSE06's gap, without excitons, local fields, phonons or spin–orbit coupling", "program": "dft", "known_error": "In our tests on 54 crystals with direct gaps over 1.2 eV, it missed the refractive index measured below the gap by 3% on average, while Abbe numbers were about a quarter too high, and absorption near the edge was often only half the measured."}, "notes": ["If p, d or f levels of W form a band edge, spin–orbit coupling mixes them, which can brighten a weak or forbidden transition, though not one that parity forbids, and can shrink the spread between polarisations.", "The onsets share the error of HSE06's gap. In our tests on 35 oxides of early transition metals to which it gave over 4 eV, HSE06's gap was always wider than the measured one, mostly an edge of absorption, by 1.0 eV on average.", "Coordinates of k are in the reciprocal axes of the conventional cell.", "The remaining notes are on the crystal's structure and ground state.", "In a wide-gap oxide of Ti, V, Nb, Ta, Mo or W, the gap in r²SCAN is typically 0 to 15% below the measured edge of absorption, by our tests."], "structure": {"cell": {"a": 9.276, "b": 7.095, "c": 9.352, "beta": 118.54}, "sites": [["In", "4i", 0.0422, 0, 0.2162], ["W", "4i", 0.3085, 0, 0.6708], ["O", "4i", 0.1294, 0, 0.6933], ["O", "4i", 0.2476, 0, 0.4595], ["O", "8j", 0.0702, 0.2979, 0.2365], ["Cl", "4i", 0.2061, 0, 0.0639]], "relaxed_in": "r²SCAN", "starting_structure": "a calculated one from the Alexandria database"}, "values": {"refractive_index_at_long_wavelengths": 1.79, "electronic_permittivity": 3.2, "refractive_index_at_589_nm": 1.82, "refractive_index_at_589_nm_by_polarisation": {"along b": 1.8, "at 14° from a": 1.82, "at 43° from c": 1.84}, "birefringence_at_long_wavelengths": 0.03, "birefringence_at_589_nm": 0.032, "abbe_number": 37, "onset_of_direct_absorption_at_1_per_μm_eV": 5.7, "onset_above_band_gap_eV": 0.1, "onset_of_direct_absorption_at_10_per_μm_eV": 6.0, "direct_absorption_at_589_nm_per_μm": 0, "efficiency_of_an_ideal_solar_cell_0.5_μm_thick_by_direct_absorption_percent": 0.0}, "ground_state": {"method": "r²SCAN", "program": "dft", "energy_above_hull_meV_per_atom": 13, "magnetic_order": "none"}, "notes_on_the_results": {"notes": ["Every transition is moved up by 0.97 eV, which makes the least direct gap 5.61 eV, as in HSE06. That is also its band gap, to within 0.02 eV.", "The transition across r²SCAN's least direct gap, at a point near k = (0.03, 0, 0.36), is weak: its Kane energy 2|p|²/m is 0.10 eV, as a mean over polarisations. The first transition at that point whose mean Kane energy is 1 eV or more lies 0.86 eV higher.", "Some polarisation reaches 1 per μm at 5.62 eV, and at 6.06 eV all of them do, a spread of 0.43 eV. The first polarisation lies along b and the last nearly perpendicular to the ab plane, 90° apart.", "Up to 13 eV, the mean ε₂, smoothed by 0.1 eV, has peaks of 4.7 at 7.1 eV, 4.6 at 8.9 eV and 3.9 at 11.4 eV."]}, "run_times": {"this_property": ["HSE06 single point with band energies (14 atoms, 24 k-points, bands at 5 k-points): 21 s on 16 vCPUs (Intel Xeon).", "r²SCAN single point with independent-particle optics (14 atoms, 63 k-points, 121 bands, k·p interpolation between the k-points): 77 s on 4 vCPUs (Intel Xeon).", "r²SCAN single point with independent-particle optics (14 atoms, 63 k-points, 1 k-point for the optics, 42 empty bands): 22 s on 4 vCPUs (Intel Xeon).", "Together these used 12 vCPU-minutes."]}}